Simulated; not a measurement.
{"formula": "TiGe2O6", "space_group": "C2/c", "property": "point defect", "of": {"defect": "interstitial O"}, "method": {"name": "r²SCAN supercell at one k-point, searched from several starting structures in PBEsol, corrected for its size, and set against HSE06's band edges", "program": "VASP 6.6.1, with our DFT code for the band edges and the permittivity, and pydefect 0.10.1 for the correction"}, "notes": ["Charges from +2 to −2 were calculated, in a supercell of 72 atoms whose images lie 10.0 Å apart. There, at one mean-value k-point, away from Γ, VASP relaxed 15 defect structures with PBEsol, and then, with r²SCAN, the best at each charge that the defect held. A relaxation stops, often at its first step in the second functional, once it is predicted to gain under 4 meV more in the first or 8 meV in the second, and that gain is counted. One that runs out of steps may have up to 50 meV left. The size correction (after Kumagai and Oba) uses a static permittivity of 9.3 to 13.0 by axis.", "Each charge's spin was chosen at a k-point that splits degenerate levels, and in PBEsol unless another came close there, so a higher one may be the true one. Only its likeliest places were calculated, so a lower one may have been missed. Only the nearest neighbours are listed, so longer bonds may be left out.", "The remaining notes are on the crystal's structure and ground state.", "In a wide-gap oxide of Ti, V, Nb, Ta, Mo or W, the gap in r²SCAN is typically 0 to 15% below the measured edge of absorption, by our tests."], "caution": "Some of these results are doubtful; see the notes after them.", "structure": {"cell": {"a": 9.969, "b": 8.89, "c": 5.554, "beta": 109.84}, "sites": [["Ti", "4e", 0, 0.1019, 0.25], ["Ge", "8f", 0.2049, 0.4139, 0.2572], ["O", "8f", 0.1075, 0.0681, 0.6251], ["O", "8f", 0.1346, 0.5232, 0.4444], ["O", "8f", 0.1418, 0.23, 0.2448]], "relaxed_in": "r²SCAN", "starting_structure": "a calculated one from the Materials Project"}, "values": {"stable_charges": null, "transition_levels": null, "formation_energy_with_fermi_level_at_valence_band_top_eV": null, "formation_energy_with_fermi_level_in_mid_gap_eV": null}, "ground_state": {"method": "r²SCAN", "program": "our DFT code", "energy_above_hull_meV_per_atom": 51, "magnetic_order": "none"}, "notes_on_the_results": {"notes": ["The band edges are HSE06's, by our DFT code, 5.1 eV apart. Aligned by the mean electrostatic potential, HSE06's valence-band top lies 0.80 eV below r²SCAN's, and its conduction-band bottom 0.53 eV above r²SCAN's, whose gap is 3.80 eV with the supercell's settings. Unless it is said below, a deep level stays put while those edges move, so its depth changes by that edge's shift.", "The defect's levels aren't settled, since at a charge of +2 the whole cell rearranged. Started from the same rearrangement, the perfect supercell gains nothing that matters in PBEsol, so the rearrangement is the defect's own, and reaches too far for this cell.", "The study goes on without counting those runs of the defect, so none of the numbers below is settled. That leaves no calculated state at a charge of +2, though one there may be stable. It may lie far lower, so any formation energy below may be far too high, and any charge beyond those that were calculated is a guess. As the Fermi level rises through the gap, the defect's charge goes from +1 to 0, then −2. (+1/0) lies 2.08 eV above the valence-band top and 3.05 eV below the conduction-band bottom. (0/−2) lies 2.42 eV above the valence-band top and 2.71 eV below the conduction-band bottom. It takes more than one electron at once (negative U), and there the charge −1 lies 0.11 eV higher with its hole self-trapped (and its self-interaction taken out).", "At a charge of −2, it has 1 Ti at 1.90 Å, 2 Ge at 1.94 Å and 1 O at 2.30 Å, and 2 O atoms have moved 0.8 Å away from it. At a charge of 0, it has 1 O at 1.45 Å, and one Ge atom has moved 0.8 Å away from it. At a charge of +1, with one unpaired electron and 88% of the atoms' spin on two O, it has 1 O at 1.33 Å, and one Ge atom has moved 1.2 Å away from it.", "Formation energy, not settled: 2.70 eV with the Fermi level in mid-gap (0.91 eV at the valence-band top and −2.43 eV at the conduction-band bottom), under the conditions of growth that favour the defect most, with a chemical potential, counted from the element at 0 K, of −1.10 eV for O, in equilibrium with O₂ gas at 1000 K and 1 bar. Under the conditions that favour it least, it costs 1.63 eV more. Where the energy is below zero, the defect would form until it had moved the Fermi level. These energies put the crystal 51 meV per atom above its competing phases of other formulas, so it is taken as level with them, which narrows the chemical potentials' range or fixes them.", "At a charge of −1 the defect can capture an electron from the conduction-band bottom, which frees 2.82 eV. Its luminescence isn't settled, since its levels aren't, so these numbers are only for information. The atoms then move, by 5.3 amu^½ Å in mass-weighted distance, and give 1.78 eV to phonons, so the emission peaks at 1.03 eV. Of that relaxation, 0.49 eV is the correction for the cell's size, mostly for the ions' polarisation beyond it. The motion and its forces are only those within the cell. By the forces that set off that motion, the phonons' mean energy is 61 meV, and so the Huang–Rhys factor is 29. That makes the band 0.78 eV wide at half its height in the cold, and 0.85 eV at 300 K. The two states' parabolas cross 0.15 eV up, which is the classical barrier to capture without light. Any error in HSE06's gap passes into these energies. This capture is at the level (−1/−2), 2.31 eV above the valence-band top and 2.82 eV below the conduction-band bottom. That isn't among the levels above, since the state at a charge of −1 misses being stable by 0.11 eV where it comes nearest. In that state the hole traps itself. It is shared by two O, which close from 2.30 to 2.07 Å and hold 38% of its orbital each. Two other bonds of 1.94 to 2.11 Å, each between one Ge and one O, lengthen by between 0.33 and 0.41 Å.", "At a charge of +2 at least one starting structure didn't settle, or rearranged the whole cell, and is left out.", "These further numbers aren't settled. A state at a charge of +2 isn't counted, since the whole cell rearranged. If it is counted, then by r²SCAN's own states, at +2, +1, 0, −1 and −2, without the trapped one, (+2/+1) lies 0.86 eV above the valence-band top.", "The remaining notes are on the crystal's structure and ground state.", "The crystal's relaxation moved far from the starting structure."], "on_the_method": {"known_error": "This sort of defect wasn't checked systematically, but donors' levels deeper than 0.1 eV were 0.4 eV from measured ones on average, and anion vacancies' 0.6 eV; formation energies were 0.5 eV off for Schottky and Frenkel pairs, nearly all in halides, and a like calculation of neutral oxygen vacancies was 0.8 eV off."}}, "run_times": {"this_property": ["Our DFT code, r²SCAN single point (18 atoms, 36 k-points): 6 s on 4 vCPUs (AMD EPYC).", "Our DFT code, HSE06 single point with band energies (18 atoms, 30 k-points, bands at 3 k-points): 42 s on 16 vCPUs (AMD EPYC).", "Our DFT code, r²SCAN single point with band energies (18 atoms, 90 k-points, bands at 4 k-points): 39 s on 4 vCPUs (AMD EPYC 7R43).", "Our DFT code, r²SCAN DFPT Γ-point phonons, permittivity and Born charges with their ground state (18 atoms, 36 k-points, further k-points of its own for the field's response): 60 s on 16 vCPUs (Intel Xeon).", "pydefect, finite-size charge corrections, 23 runs: 1 to 3 s each on 4 vCPUs, summing to 47 s.", "Its runs, timed or not, include those on the perfect crystal, and any on an element, but not those behind its hull of competing phases."]}}